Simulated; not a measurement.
{"formula": "GeI3Br", "space_group": "Pmn2_1", "property": "Bader charges", "method": {"name": "r²SCAN+rVV10, with Bader's analysis of the density", "program": "our DFT code", "known_error": "In our tests on over 100 crystals, our DFT code's and VASP's mean charges of an element differed by 0.01 e in the median, and by about 0.3 e at most, in perchlorates, where our DFT code's match a calculation with all the electrons."}, "notes": ["A Bader charge is not an oxidation state: in a salt it's usually smaller, and in an alloy it also counts how the atoms share the space.", "Our own script averages the atoms' charges, and gives any maximum of the density on a bond between two like atoms of a non-metal or metalloid to those atoms.", "The values leave out spin–orbit coupling.", "The remaining notes are on the crystal's structure and ground state.", "With spin–orbit coupling a gap in r²SCAN+rVV10 is usually too narrow, so it needn't be nearer the real one than the gap without."], "caution": "The crystal's structure or ground state is in some doubt; see the notes after the results.", "structure": {"cell": {"a": 8.488, "b": 7.155, "c": 6.809}, "sites": [["Ge", "2a", 0, 0.1678, 0], ["I", "2a", 0, 0.836, 0.1157], ["I", "4b", 0.2394, 0.3327, 0.13], ["Br", "2a", 0, 0.1861, 0.6615]], "relaxed_in": "r²SCAN+rVV10", "starting_structure": "a calculated one from the Open Quantum Materials Database"}, "values": {"mean_charges_e": {"Ge": 1.1, "I": -0.23, "Br": -0.41}, "mean_basin_volumes_Å3": {"Ge": 15.9, "I": 49.6, "Br": 41.1}}, "ground_state": {"method": "r²SCAN+rVV10", "program": "our DFT code", "energy_above_hull_meV_per_atom": 19, "magnetic_order": "none"}, "notes_on_the_results": {"notes": ["The remaining notes are on the crystal's structure and ground state.", "The crystal's relaxation began in space group P1 with 10 atoms in the primitive cell, and ended within 0.03 Å of the higher symmetry of space group Pmn2_1.", "In our tests on crystals of molecules, so narrow a gap in r²SCAN+rVV10 was typically 25 to 40% narrower than HSE06's, which may itself be too narrow."]}, "run_times": {"this_property": ["Our DFT code, r²SCAN+rVV10 single point with Bader charges (10 atoms, 96 k-points): 28 s on 16 vCPUs (Intel Xeon)."]}}